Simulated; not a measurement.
{"step": "Rh(cod)(Cp)* → Rh(cod)* + (Cp)*", "covered_by": "H*, 8 in the cell, or 5.1 a nm²", "abbreviations": {"cod": "1,5-cyclooctadiene, C8H12", "Cp": "cyclopentadienyl, C5H5"}, "face": "Rh(111)", "about": "Part of a network of reactions for the thermal atomic layer deposition of Rh on itself. The slab was cut from the crystal at rev-vdW-DF2's lattice (a = 3.811 Å), and is 6.6 Å thick, with its lowest 50% of atoms held. In rev-vdW-DF2's tests of this slab with Cl, CO and an adatom, a finer k-mesh than the energies' moved an energy of adsorption by up to 0.01 eV (0.6%), a wider cell (where the site was the same) by 0.04 eV (2.1%), and more held layers by 0.06 eV (3.0%), where the percentages are of those energies' mean size. The clean slab has no moment in rev-vdW-DF2, but r²SCAN+rVV10 has a magnetic state that is 3 meV an atom lower, which isn't used.", "method": "Plane-wave PAW DFT in our DFT code. rev-vdW-DF2 made the structures and vibrations, from starts that learned potentials proposed, and r²SCAN+rVV10, optB88-vdW and RPBE are single points on those structures. optB88-vdW is close kin to rev-vdW-DF2, so their agreement shows little. RPBE has no dispersion, so it binds large fragments too weakly, to the slab and to each other. A star marks what is adsorbed. Energies are electronic, with no zero-point energy unless they say so. PET-MAD ran with D3 dispersion. The slab is Rh100, with its lowest 50 atoms held, in a cell of 1.57 nm² by 27.5 Å, with a dipole correction. Its k-mesh is 2×2 shifted for structures and 3×3 for energies, which are extrapolated from a Gaussian smearing of 0.2 eV. Each energy had a search for lower electronic states. rev-vdW-DF2's also tested for a magnet, and the other methods have spin only where it found one. In a bond or a structure the slab's atoms are marked (s) and the layer's (l), and z is from the slab's highest atom under the layer alone. Atoms count as bonded within 1.22 times the sum of their covalent radii plus 0.1 Å, and hollows of different stacking aren't told apart. Wavenumbers are with the slab held still, so by the reduced mass the stretch of a bond to one of its atoms is too low, by up to about half where that atom is much the lighter. The layer is held still too, so the stretch of a heavy atom's bond to one of its light atoms can be several times too low. The layer's copies are spectators, and whatever the equation names is added to them. Every structure has that same count, which stay whole on the slab but are arranged anew, and its energy is taken against the layer alone, as its own search arranged it, which needn't be the lowest way. What is added can squeeze the spectators into the rest of a small cell, which can cost more than on a wide face at this coverage. Only a metal atom that is added, bare or in a complex, may bond to spectators, and not if one of its ligands is their like. Any other bond to one counts as another species, and so as another step. Whether such a layer would form, or last at a process's temperature, isn't tested here. Each reactant and product is at its lowest found, in a cell of its own with the whole layer. But Rh(cod)(Cp)* was sought by landing the free molecule, so a lower form may lie behind a barrier. A path may pass through such a form, and the values still count from the given one.", "the_layer_alone_in_rev-vdW-DF2": {"copies_by_their_bonds": {"H to 3 Rh": 8}}, "search": "The learned potential PET-MAD began 32 scans, tried tops in 160 further arrangements of the spectators, and refined the lowest. DFT tried 4 of its lowest paths, and a lower one may exist. Moves between sites, of the spectators too, are taken to be faster than the step.", "known_errors": ["Against 15 barriers of small molecules on Ru, Rh, Ir and NiAl, derived from measurements (three are those of functionals that match molecular beams, one of them RPBE), the mean absolute error was 0.41 eV (46% of the mean size) in rev-vdW-DF2, 0.50 (55%) in r²SCAN+rVV10, 0.35 (39%) in optB88-vdW and 0.16 (18%) in RPBE. On average rev-vdW-DF2 put the 7 from the gas 0.56 eV (77%) too low, the 5 splittings on the surface 0.29 eV (31%) too low and the 3 recombinations 0.28 eV (22%) too high. In rev-vdW-DF2, 29 differences between them of over 0.2 eV (0.87 on average) were 58% off, and 86% had the right sign. So rev-vdW-DF2 missed our pass mark (0.2 eV and 25%, with differences under 50% off and 85% right in sign). RPBE met it. Trends between faces are barely tested. No measured case had a halogen, a precursor or a large ligand, or was on Mo or a silicide.", "In all 26 whole reactions that were checked against tabulated enthalpies (of metal halides, carbonyls and RuO₄), all four methods put the way from the gaseous precursor to the film too far uphill, by a mean 1.6 to 1.9 eV a molecule (47% to 57% of the mean size). Their spread doesn't show this error, and how it's shared among the steps is unknown.", "That check is of clean faces. Among spectators only two values were checked, water's binding among O on Ru and CO's barrier to burning among O on Rh (with 0.44 of a layer, against the measured 0.5), and the mean absolute error was 0.18 eV (20% of the mean size) in rev-vdW-DF2, 0.33 (37%) in r²SCAN+rVV10, 0.18 (21%) in optB88-vdW and 0.27 (30%) in RPBE. These are too few for a pass.", "A lower arrangement may exist. A fragment that is no step's reactant has seldom had such a start.", "Of 161 random states and tops on covered faces, a search twice as long from another seed found one lower by over 0.1 eV for 29 (18%), by 1.12 eV at most, and only a higher one for 25. It found one for 1 of the 2 that had none.", "In 14 random cases with no spin in the narrower cells, VASP's r²SCAN+rVV10 gave the saddles' heights over their two ends within 0.008 eV of this program's on average (1.0% of their mean size), and 0.04 eV at worst."], "outcome": "On the lowest proposed path DFT couldn't converge this step's saddle, so the barrier is only an estimate, which may be too high or too low. The top is no stationary point: DFT relaxed it with its reacting coordinates held where PET-MAD's path was highest, and with springs on any other bond within the adsorbate that was about to part. Its distances from the slab were held too, as a first relaxation slid away from that point or was otherwise unsound. ", "in_rev-vdW-DF2": {"apart": {"Rh(cod)(Cp)*": "C to 1 Rh (×5)"}, "at_the_top": {"bonds_to_the_slab_Å": {"C22–Rh(s)": [2.11], "C24–Rh(s)": [2.22], "C26–Rh(s)": [2.19], "C28–Rh(s)": [2.17], "C30–Rh(s)": [2.23]}, "own_bonds_Å": {"Rh1–C2": 2.1, "Rh1–C4": 2.11, "C2–C4": 1.42, "C4–C6": 1.5, "C6–C9": 1.54, "Rh1–C12": 2.11, "C9–C12": 1.52, "Rh1–C14": 2.09, "C12–C14": 1.42, "C14–C16": 1.51, "C2–C19": 1.52, "C16–C19": 1.54, "C22–C24": 1.48, "C24–C26": 1.44, "C26–C28": 1.48, "Rh1–C30": 2.46, "C22–C30": 1.48, "C28–C30": 1.45}, "bader_charge_e": 0.18, "bader_charges_e": {"Rh1": 0.38, "C2": -0.06, "C4": -0.06, "C6": 0.03, "C9": 0.04, "C12": -0.07, "C14": -0.08, "C16": 0.06, "C19": 0.05, "C22": -0.08, "C24": -0.09, "C26": -0.08, "C28": -0.12, "C30": -0.2}, "work_function_eV": {"the_layer_alone": 5.48, "with_it": 3.88}, "wavenumbers_cm-1": "27i 27 33 53 61 78 124 134 152 166 191 242 263 305 328 334 368 372 388 443 459 489 530 558 591 662 671 722 732 754 755 766 771 774 802 804 815 852 865 872 877 917 928 929 957 964 969 977 994 1014 1028 1052 1068 1133 1145 1165 1188 1199 1210 1216 1246 1262 1265 1283 1298 1309 1315 1341 1343 1348 1354 1420 1428 1435 1444 1459 2683 2718 2904 2914 2919 2953 2956 2963 2982 2987 2995 2995 2999 3010 3035 3083 3102", "to_the_nearest_spectators_Å": ["H13–H(l) 2.20", "H29–H(l) 2.48", "H5–H(l) 2.52"], "structure_Å": "Rh1 0.00 0.00 3.86; C2 -0.97 -1.36 5.15; H3 -1.87 -0.85 5.51; C4 -1.01 -1.85 3.81; H5 -1.95 -1.74 3.25; C6 -0.08 -2.91 3.27; H7 -0.18 -2.88 2.16; H8 -0.42 -3.92 3.56; C9 1.40 -2.68 3.62; H10 2.02 -3.11 2.81; H11 1.67 -3.22 4.54; C12 1.72 -1.21 3.78; H13 2.36 -0.78 2.99; C14 1.66 -0.53 5.02; H15 2.28 0.38 5.12; C16 1.27 -1.18 6.33; H17 2.08 -1.84 6.70; H18 1.16 -0.38 7.08; C19 -0.06 -1.95 6.22; H20 -0.58 -1.93 7.18; H21 0.12 -3.01 5.99; C22 -2.56 1.76 2.03; H23 -3.40 1.28 2.54; C24 -2.34 3.22 2.15; H25 -3.11 3.89 2.53; C26 -0.94 3.49 2.20; H27 -0.49 4.39 2.63; C28 -0.21 2.20 2.14; H29 0.82 2.09 2.48; C30 -1.21 1.16 2.06; H31 -1.06 0.05 2.13; Rh(s) -2.98 1.55 -0.02; Rh(s) -1.62 3.88 0.16; Rh(s) -0.27 1.54 0.07; H(l) 2.45 -1.57 0.94; H(l) 2.49 3.07 0.94; H(l) -2.97 -1.58 0.95"}}, "notes": ["The clean face's top is no saddle.", "In RPBE the reactant lies above the free molecule at this structure, so barriers and rates from that state mean little there."], "doubts": ["The barrier to getting through the layer from the gas has no estimate here, and may be what limits this step."], "run_times": ["a search for a fragment's layers with the learned potential PET-MAD (137 atoms): 1,607 s on 16 vCPUs (AMD EPYC).", "anneals by molecular dynamics, and relaxations with a learned potential, and not DFT (108 atoms): 67 s on one shared H100.", "relaxations with a learned potential, and not DFT (108 atoms): 1 s on one shared H100.", "rev-vdW-DF2 relaxation of a slab in our DFT code, 4 runs (108 atoms): 54 to 100 s each on 16 vCPUs (AMD EPYC, Intel Xeon).", "rev-vdW-DF2 single point on a slab in our DFT code, with a search for lower electronic states, 4 runs (108 to 139 atoms): 49 to 975 s each on 16 vCPUs (AMD EPYC).", "a search for a fragment's poses with the learned potential PET-MAD (131 atoms): 1,422 s on 16 vCPUs (AMD EPYC).", "a search for a step's saddles with the learned potential PET-MAD, 2 runs (131 to 139 atoms): 4,294 to 6,080 s each on 16 vCPUs (AMD EPYC).", "a search for a fragment's poses among spectators with the learned potential PET-MAD (139 atoms): 540 s on 16 vCPUs (Intel Xeon).", "rev-vdW-DF2 search for a saddle and its ends in our DFT code, with the learned potential PET-MAD choosing the steps (139 atoms): 7,285 s on 16 vCPUs (AMD EPYC).", "r²SCAN+rVV10 single point on a slab in our DFT code, with a search for lower electronic states, 2 runs (108 to 139 atoms): 271 to 671 s each on 16 vCPUs (AMD EPYC, Intel Xeon).", "optB88-vdW single point on a slab in our DFT code, with a search for lower electronic states, 2 runs (108 to 139 atoms): 90 to 301 s each on 16 vCPUs (AMD EPYC, Intel Xeon).", "RPBE single point on a slab in our DFT code, with a search for lower electronic states, 2 runs (108 to 139 atoms): 100 to 334 s each on 16 vCPUs (AMD EPYC, Intel Xeon).", "rev-vdW-DF2 relaxation of a held top in our DFT code, with the learned potential PET-MAD choosing the steps (139 atoms): 118 s on 16 vCPUs (AMD EPYC).", "rev-vdW-DF2 force constants of an adsorbate by finite differences in our DFT code, 6 runs (139 atoms): 1,205 to 6,970 s each on 16 vCPUs (AMD EPYC, Intel Xeon)."]}